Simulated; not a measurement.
{"formula": "IrSb3", "space_group": "Im-3", "property": "sound speeds, the Debye temperature, and rough estimates of the thermal conductivity", "method": {"name": "Christoffel's equation for sound, starting from the crystal as relaxed in vdW-DF2", "program": "VASP 6.6.1", "run_in": "vdW-DF2", "by_quantity": ["Debye temperature, longitudinal speed of sound, transverse speed of sound: vdW-DF2, from the elastic constants"], "in_general": "The elastic constants, from strained cells in the ground state's own method, give the speeds and the Debye temperature. Cahill's model gives the conductivity of a glass, and Slack's formula a rough one for the crystal, with no scattering calculated and the anharmonicity guessed from Poisson's ratio. In our test on 51 measured crystals, with r²SCAN's elastic constants, Slack's was typically off by a factor of 2.6, either way. The ground state's own program gives the stresses. Our own scripts fit the elastic constants to them, and apply the published formulas."}, "values": {"longitudinal_sound_speed_of_a_polycrystal_in_km/s": 4.08, "shear_sound_speed_of_a_polycrystal_in_km/s": 2.43, "Debye_mean_of_the_sound_speeds_in_km/s": 2.69, "highest_sound_speed_in_any_direction_in_km/s": 4.26, "lowest_sound_speed_in_any_direction_in_km/s": 2.3, "acoustic_impedance_of_a_polycrystal_in_MRayl": 33.0, "Debye_temperature_from_the_elastic_constants_in_K": 261, "least_lattice_thermal_conductivity_at_300_K_by_Cahill's_model_in_W/(m_K)": 0.51, "lattice_thermal_conductivity_at_300_K_by_Slack's_formula_in_W/(m_K)": null}, "structure": {"cell": {"a": 9.717}, "sites": [["Ir", "8c", 0.25, 0.25, 0.25], ["Sb", "24g", 0, 0.1529, 0.3392]], "relaxed_in": "vdW-DF2", "starting_structure": "a measured one from the Crystallography Open Database"}, "notes_on_the_results": {"notes": ["Sound, from the elastic constants by VASP's vdW-DF2: in a polycrystal 4.08 km/s lengthwise and 2.43 in shear, from a bulk modulus of 70.8 GPa, a shear modulus of 47.8 GPa and a density of 8.07 g/cm³. Its acoustic impedance is 33.0 MRayl.", "The three waves' speeds in km/s are 4.26, 2.30 and 2.30 along a. Over all directions they range from 2.30 to 4.26.", "Debye temperature: 261 K, from a mean speed of 2.69 km/s, which is over the single crystal's directions and weights the slowest waves most.", "Cahill's model gives 0.51 W/(m K) at 300 K for the conductivity that its lattice would have as a glass, which is roughly the least that it could have.", "In vdW-DF2 it is a metal, whose electrons carry and scatter heat, so Slack's estimate is left out."]}, "run_times": {"this_calculation": ["The learned potential PET-OMat, finite-difference Hessian to precondition DFT's relaxation, 2 runs (16 atoms): 11 s each on 4 vCPUs (AMD EPYC).", "VASP, vdW-DF2 relaxation in a fixed cell for the elastic constants, 2 runs (16 atoms, 7×7×7 k-mesh, 4 steps): 38 to 54 min each on 32 vCPUs (Intel Xeon).", "Together these used 49 vCPU-hours."]}}